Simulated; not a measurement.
{"title": "A matched pair for the selective deposition of HfO₂: HfCp(NMe₂)₃, with Hthd as the inhibitor, on Ru(0001) and on HfO₂", "precursor": "HfCp(NMe₂)₃ [(cyclopentadienyl)tris(dimethylamido)hafnium]", "inhibitor": "Hthd [2,2,6,6-tetramethyl-3,5-heptanedione (enol)]", "co-reactant": "H₂O [water]", "series": ["Selective deposition: HfCp(NMe₂)₃ [(cyclopentadienyl)tris(dimethylamido)hafnium], after each inhibitor, on two surfaces. The first is bare Ru(0001), and the second is amorphous HfO₂ with 6.7 OH per nm²"], "method": "Plane-wave PAW DFT, on periodic slabs. Learned potentials quenched any glass and proposed the poses and paths, and r²SCAN+rVV10 refined the lowest, so it gives the structures, bond lengths and charges. The other functionals' energies are single points on those structures, with hybrids only where the slab has a gap. A lower pose or path may exist, and only a few sorts of first reaction were searched. On a layer those were up to three sorts at what is left of the surface, and one attack on the inhibitor.", "known_errors": "Such calculations failed our test of whether they predict a measured selectivity. A kinetic rule, which we fixed beforehand, turned their energies into a call of growth on one surface, on the other, or with no selectivity. It was right for 22 of 50 published cases (44%), where always saying “no selectivity” is right for 25. Of the 25 selective cases it got 6 and had 3 backwards, and it called 9 of the other 25 selective. Where all the functionals agreed it was right for 19 of 38. On 24 further cases it got 11, as does that same guess. This tests the slabs, the energies and that rule together, and says nothing of any one energy's accuracy. The simpler comparisons of rates that are given here weren't tested themselves, and neither they nor the methods' agreement should be read as a forecast of whether or where a film grows. Each surface is one small, ideal patch, which is taken to stay as it is. A rate is that of the most reactive site that was found, however scarce, so a face with few such sites can seem as reactive as one with many. Steps, grain boundaries, dirt, later reactions, the precursor's decomposition in the gas and the growth of nuclei are left out, so a ratio of first steps' rates isn't a film's selectivity. This method's transition states missed our check against measurements: r²SCAN+rVV10 put 18 of 19, mostly of small molecules on silicon and metals, lower against the gas than experiments do, and was off by 0.38 eV on average (76% of their mean size, or 3.7 decades in a rate at 250 °C), and rev-vdW-DF2 by 0.30 eV (59%). A second check judged r²SCAN+rVV10's mean errors by pass marks that we fixed beforehand. Its measurements are mostly of small molecules, and its desorptions mostly of weakly bound ones, near 200 K. The 55 free-energy barriers to desorption from metals were 22% off, mostly too high, which passes, but is no better than guessing one value for all (rev-vdW-DF2 was 30% off, mostly too low, and misses). Without Au and Ag r²SCAN+rVV10's error is 32%, which would miss. The 31 on bare oxides and graphite were 18% off, which passes (rev-vdW-DF2 was 29% off, and misses). The 20 prefactors of desorption were 1.5 decades off, mostly too high, which only just passes, but is no better than guessing one value for all. The 16 free-energy barriers to a first reaction on metals were 26% off, mostly too low, which misses (rev-vdW-DF2 was 26% off, mostly too low, and misses). The 14 free-energy barriers to a layer's decomposition on metals were 51% off, mostly too high, which misses, and is no better than guessing one value for all (rev-vdW-DF2 was 50% off, and misses). The worst was four times too high, in a perfect layer that left its fragments no free site, and 3 more layers gave no value. The 10 chances that a precursor reacts at a collision were 4.2 decades off, too high in 8, which misses, and is no better than guessing one value for all (rev-vdW-DF2 was 4.0 decades off, too high in 8, and misses). About half of those references are our estimates from the dose that saturates a face, whereas the calculation is for its best site. The 12 chances that H₂ or CH₄ reacts at a collision with a metal were 1.6 decades off, too high in 12, which passes (rev-vdW-DF2 was 1.0 decades off, too high in 10, and passes). The 43 full layers' densities were 27% off, which misses. On metals the outcome was right for 42 of 43 molecules that react on heating, and 18 of 27 that leave whole, which misses. Another 5 of its slowest cases hadn't ended. No rate was checked for a precursor of Mo, Ru or Hf, on a native oxide, or for any precursor on a layer.", "definitions": "Energies are electronic ones, in eV, with no zero-point term. A binding energy, a top and a reaction energy count from the surface and the molecule apart, and are negative where they lie lower. A reaction's top is its highest saddle, or what stands in for one, and its products may lie higher still. Its barrier is that top above the whole molecule's bound state, as it's given. No barrier was searched between that state and the gas or a path's start, so the desorption barrier is taken as the binding's size. A reaction's values are those of the site where its path was followed, and its product may lie lower at another. A table of the fastest reaction's rates takes each method's own fastest at each temperature. But on a layer each reaction's way in from the gas was followed too, and gives the top where it's the harder step. A layer's loss counts from the intact layer, with any co-reactant apart. It's that of one of the better-held molecules, so a weaker one may go sooner, and the last ones later. A method that has no value for it is given r²SCAN+rVV10's in the fates. Those and the uptakes are a freshly dosed layer's, before any co-reactant. A star marks what is bound to the surface, and ·H a molecule or ligand that has taken up a hydrogen.", "rates": {"about": "Rates are by transition-state theory, from each named method's energies on r²SCAN+rVV10's structures, with a value for each temperature. The spread is the range of the methods' logarithms. rev-vdW-DF2 and optB88-vdW are close kin, so their agreement shows little. Gases are ideal, with their translation, rigid rotation, symmetry number and spin. Calculated vibrations are r²SCAN+rVV10's harmonic ones, of the whole molecule and of the surface's light atoms that it engages. A small imaginary one counts as real, and any under 50 cm⁻¹ is raised to that. Estimated vibrations come from a rule of ours, which turns a gas's rigid motions into soft vibrations and is fitted to calculated ones, so their prefactors are only typical ones. On 919 calculated states, most of them outside that fit, it misses the free energy's thermal part by 12% on average (about 13-fold in a rate at 280 °C), and by far more with bulky ligands, so it's shifted to match a like calculated state where there is one. For a bulky precursor that is bonded or reacting on an insulator's layer, that shift instead comes from fits of ours to how tightly its structure is held, made on about 4,000 calculated states. With each face left out in turn, they miss those states' thermal part by 5% on average (about threefold in a rate at 250 °C). They're less sure in the most crowded states, and at a top that is no saddle. On a conductor's layer the same fits are used, and are less sure, since they were made on insulators. They're corrected there by half of their mean miss on the clean face, for that precursor or else for others. Every site is taken to cover 0.2 nm², to match the calculated one, to ignore its neighbours and to trap each molecule that strikes it while it's empty. Desorption follows from that by detailed balance. “At once” marks a constant over kT/h, about 10¹³ s⁻¹, where this theory fails and no spread is given. A reaction's rate is how fast an unreacted site is converted for good, if that were its only reaction. A product can fall back until its by-product leaves, or until a further step uses it up, which is assumed to take a second. Only the time that a site spends unreacted is counted, so a rate can exceed that step's. A layer's group that leaves as a molecule counts as lost only once it's in the gas. An H atom that splits off an arriving molecule on a metal is assumed not to return. The rate includes the wait for a molecule, so it can't exceed the collisions, and methods that all reach that limit may still differ on the barrier. Tunnelling, other conformers and a weakly bound molecule's free gliding are left out, so the spread isn't the whole error. These are single steps on an ideal face, and not rates of growth.", "celsius": [150, 250, 350], "pressures_Pa": {"precursor": 10, "inhibitor": 100, "co-reactant": 100}}, "surfaces": {"Ru(0001)": {"is": "bare Ru(0001)", "work_function_eV": {"r²SCAN+rVV10": 5.15}}, "HfO₂": {"is": "amorphous HfO₂ with 6.7 OH per nm²", "note": "This is one patch of 1.2 nm² of one glass, whose sites differ from each other and from other patches'.", "slab's_band_edges_from_the_vacuum_eV": {"r²SCAN+rVV10": {"highest_filled": -5.69, "lowest_empty": -1.4}, "HSE06-D3(BJ)": {"highest_filled": -6.39, "lowest_empty": -1.07}}}}, "precursor_on_the_clean_surfaces": {"HfO₂": {"cell": "1.19 nm², 105 atoms before the gas, 1×1 k-points and 540 eV", "doubts": ["Some of these results are doubtful; see the notes after them."], "whole_molecule": {"held_by": "1 bond between its Hf and the face's O, 1 bond between its N and the face's Hf and 1 hydrogen bond between its N and the face's H", "shortest_distances_Å": {"its Hf to the face's O": 2.12, "its N to the face's Hf": 2.43, "its N to the face's H": 1.7}, "its_most_stretched_bond": "Hf–N, by 14%", "bader_charge_of_the_bound_molecule_e": 0.07, "binding_energy_eV": {"r²SCAN+rVV10": -1.75, "rev-vdW-DF2": -1.42, "optB88-vdW": -1.76, "HSE06-D3(BJ)": -1.78, "ωB97M-V": -1.88, "spread": "0.46 eV (26%)"}, "vibrations": "calculated"}, "fastest_reaction_by_r²SCAN+rVV10_at_250_C": {"equation": "O–H* + HfCp(NMe₂)₃ → O–Hf(C₅H₅)(NMe₂)₂* + HNMe₂", "doubts": ["Some of these results are doubtful; see the notes after them."], "sort": "exchange of its NMe₂ with the face's O–H", "lengths_at_its_top_Å": {"O–H, parting": 1.12, "H–N, forming": 1.45, "Hf–O, forming": 2.11}, "reaction_energy_with_the_by_product_in_the_gas_eV": {"r²SCAN+rVV10": -1.68, "rev-vdW-DF2": -1.4, "optB88-vdW": -1.63, "HSE06-D3(BJ)": -1.87, "ωB97M-V": -1.83, "spread": "0.47 eV (28%)"}, "the_same_with_the_product_settled_to_a_lower_form_which_the_rates_do_not_use_eV": {"r²SCAN+rVV10": -1.89, "rev-vdW-DF2": -1.62, "optB88-vdW": -1.85, "HSE06-D3(BJ)": -2.09, "ωB97M-V": -2.02, "spread": "0.47 eV (25%)"}, "desorption_barrier_of_the_by_product_eV": {"r²SCAN+rVV10": 0.79, "rev-vdW-DF2": 0.63, "optB88-vdW": 0.79, "HSE06-D3(BJ)": 0.6, "ωB97M-V": 0.87, "spread": "0.27 eV (34%)"}, "vibrations": "calculated", "log10_prefactor_per_second_at_250_C": 12.5, "notes_on_the_results": {"doubts": ["Another proposed path, which might be lower, came to nothing in DFT."]}}, "other_reactions": [{"equation": "HfCp(NMe₂)₃ → Hf(C₅H₅)(NMe₂)₂* + NMe₂*", "doubts": ["Some of these results are doubtful; see the notes after them."], "notes_on_the_results": {"doubts": ["No barrier was found.", "At 250 °C its product mostly falls back.", "Its path starts from a shallow minimum 1.08 eV above the bound molecule in r²SCAN+rVV10, so a molecule that has settled needs at least that much.", "On its path the molecule comes near its periodic image, so the values include that contact.", "Its reaction energy is that of a lower form of the product, to which no way was calculated."]}}, {"equation": "O–H* + HfCp(NMe₂)₃ → O–Hf(NMe₂)₃* + CpH", "doubts": ["Some of these results are doubtful; see the notes after them."], "r²SCAN+rVV10": {"reaction_energy_with_the_by_product_in_the_gas_eV": -0.36, "the_same_with_the_product_settled_to_a_lower_form_which_the_rates_do_not_use_eV": -1.19}, "notes_on_the_results": {"doubts": ["On its path the molecule comes near its periodic image, so the values include that contact."]}}], "notes_on_the_results": {"doubts": ["The face has rearranged under the bound molecule, in that 1 of its Hf–O bonds parted. The binding includes that, and no barrier to it was searched for."]}}}, "inhibitor_on_the_clean_surfaces": {"Ru(0001)": {"cell": "1.57 nm², 100 atoms before the gas, 3×3 k-points and 540 eV", "whole_molecule": {"held_by": "3 bonds between its C and the face's Ru and 2 bonds between its O and the face's Ru", "shortest_distances_Å": {"its C to the face's Ru": 2.15, "its O to the face's Ru": 2.03}, "its_most_stretched_bond": "C–O, by 11%", "bader_charge_of_the_bound_molecule_e": -0.77, "binding_energy_eV": {"r²SCAN+rVV10": -2.46, "rev-vdW-DF2": -1.9, "optB88-vdW": -1.85, "spread": "0.61 eV (25%)"}, "vibrations": "calculated", "desorption": {"log10_prefactor_per_second_at_250_C": 20.3, "log10_rate_constant_per_second": {"r²SCAN+rVV10": [-10.0, -4.2, -0.3], "rev-vdW-DF2": [-3.3, 1.2, 4.3], "optB88-vdW": [-2.8, 1.7, 4.7], "spread": [7.2, 5.9, 5.0]}}}, "fastest_reaction_by_r²SCAN+rVV10_at_250_C": {"equation": "Hthd → C₁₁H₁₉O₂* + H*, by C–H scission", "doubts": ["Some of these results are doubtful; see the notes after them."], "sort": "scission of one of its C–H bonds", "lengths_at_its_top_Å": {"C–H, parting": 1.57}, "bader_charge_of_the_gas's_atoms_at_its_end_e": -1.23, "reaction_energy_eV": {"r²SCAN+rVV10": -2.59, "rev-vdW-DF2": -2.04, "optB88-vdW": -1.93, "spread": "0.66 eV (25%)"}, "vibrations": "calculated", "log10_prefactor_per_second_at_250_C": 13.1, "notes_on_the_results": {"doubts": ["By r²SCAN+rVV10 at 250 °C its H could return within a second, so its rate holds only if that H is carried off.", "Its reaction energy is that of a lower form of the product, to which no way was calculated."]}}, "other_reactions": [{"equation": "Hthd → thd* + H*, by O–H scission", "doubts": ["Some of these results are doubtful; see the notes after them."], "r²SCAN+rVV10": {"reaction_energy_eV": -3.04}, "notes_on_the_results": {"doubts": ["Its reaction energy is that of a lower form of the product, to which no way was calculated."]}}]}, "HfO₂": {"cell": "2.39 nm², 210 atoms before the gas, 1×1 k-points and 540 eV", "whole_molecule": {"held_by": "1 bond between its O and the face's Hf and 1 hydrogen bond between its H and the face's O", "shortest_distances_Å": {"its O to the face's Hf": 2.22, "its H to the face's O": 1.38}, "its_most_stretched_bond": "O–H, by 5%", "bader_charge_of_the_bound_molecule_e": -0.03, "binding_energy_eV": {"r²SCAN+rVV10": -1.7, "rev-vdW-DF2": -1.34, "optB88-vdW": -1.72, "HSE06-D3(BJ)": -1.77, "ωB97M-V": -1.76, "spread": "0.43 eV (25%)"}, "vibrations": "calculated", "desorption": {"log10_prefactor_per_second_at_250_C": 18.9, "log10_rate_constant_per_second": {"r²SCAN+rVV10": [-0.6, 5.7], "rev-vdW-DF2": [3.7, 6.6, 8.6], "optB88-vdW": [-0.8, 3.0, 5.5], "HSE06-D3(BJ)": [-1.4, 2.5], "ωB97M-V": [-1.2, 2.6]}}}, "fastest_reaction_by_r²SCAN+rVV10_at_250_C": {"equation": "OH* + Hthd → thd* + H₂O", "doubts": ["Some of these results are doubtful; see the notes after them."], "sort": "condensation of its O–H with the face's O–H group", "desorption_barrier_of_the_by_product_eV": {"r²SCAN+rVV10": 0.92, "rev-vdW-DF2": 0.86, "optB88-vdW": 0.91, "HSE06-D3(BJ)": 0.88, "ωB97M-V": 0.88, "spread": "0.06 eV (7%)"}, "vibrations": "calculated and estimated", "notes_on_the_results": {"doubts": ["No barrier was found on the path to its product, so its rate is an upper limit."]}}, "other_reactions": [{"equation": "Hthd → thd* + H*, by O–H scission", "doubts": ["Some of these results are doubtful; see the notes after them."], "r²SCAN+rVV10": {"reaction_energy_eV": -1.81}, "notes_on_the_results": {"doubts": ["At 250 °C its product mostly falls back.", "Another proposed path, which might be lower, came to nothing in DFT.", "Its top has no imaginary vibration among the atoms that were moved, so it's very flat, or needs more of the face to move."]}}]}}, "inhibitor_layers": {"Ru(0001)": {"form": "a layer of C₁₁H₁₉O₂ from Hthd, held by C–Ru and O–Ru bonds (Hthd → C₁₁H₁₉O₂* + ½ H₂)", "molecules_in_the_cell": 3, "molecules_per_nm2": 1.9, "height_Å": 5.8, "bonds_to_the_face": {"O–Ru": {"for_each_molecule": 2.0, "mean_Å": 2.11}, "C–Ru": {"for_each_molecule": 2.0, "mean_Å": 2.19}}, "share_of_the_face_hidden_from_above": 0.95, "widest_opening_from_above_Å": 2.0, "widest_opening_with_one_missing_Å": 4.9, "energy_of_adding_the_first_eV": {"r²SCAN+rVV10": -2.43, "rev-vdW-DF2": -1.93, "optB88-vdW": -1.91, "spread": "0.52 eV (21%)"}, "loss_by_H₂O": {"equation": "C₁₁H₁₉O₂* + H₂O → Hthd + OH*", "doubts": ["Some of these results are doubtful; see the notes after them."], "note": "In r²SCAN+rVV10 its top is crossed far faster than this, and the rate is set by the escape of what leaves.", "reaction_energy_with_the_by_product_adsorbed_eV": {"r²SCAN+rVV10": -0.9, "rev-vdW-DF2": -0.72, "optB88-vdW": -0.74, "spread": "0.18 eV (20%)"}, "reaction_energy_with_the_by_product_in_the_gas_eV": {"r²SCAN+rVV10": 0.75, "rev-vdW-DF2": 0.34, "optB88-vdW": 0.5, "spread": "0.41 eV (55%)"}, "vibrations": "calculated", "log10_rate_per_molecule_per_second": {"r²SCAN+rVV10": [-3.6, 1.2, 3.5], "rev-vdW-DF2": [3.5, 5.6, 5.6], "optB88-vdW": [1.2, 4.5, 5.3], "spread": [7.1, 4.4, 2.1]}, "notes_on_the_results": {"doubts": ["The layer is crowded, in that its weakest molecule gains 1.6 eV less than a lone one in r²SCAN+rVV10. Any one molecule's loss can relieve that, so a fast loss may only thin the layer."]}}}, "HfO₂": {"form": "a layer of C₁₁H₁₉O₂ from Hthd, held by O–Hf bonds, in place of some of the face's OH (Hthd + OH* → C₁₁H₁₉O₂* + H₂O)", "molecules_in_the_cell": 2, "molecules_per_nm2": 1.7, "height_Å": 4.7, "bonds_to_the_face": {"O–Hf": {"for_each_molecule": 2.0, "mean_Å": 2.19}}, "hydrogen_bonds": {"the face's O–H to its O": {"for_each_molecule": 1.0, "mean_Å": 2.18}}, "share_of_the_face_hidden_from_above": 0.89, "widest_opening_from_above_Å": 1.5, "face's_protons_left_in_the_cell": {"O–H": 6}, "energy_of_adding_the_first_eV": {"r²SCAN+rVV10": -0.89, "rev-vdW-DF2": -0.72, "optB88-vdW": -0.99, "HSE06-D3(BJ)": -0.93, "ωB97M-V": -1.01, "spread": "0.29 eV (33%)"}, "loss_by_heat": {"equation": "C₁₁H₁₉O₂* + H* → Hthd", "reaction_energy_with_the_by_product_in_the_gas_eV": {"r²SCAN+rVV10": 2.06, "rev-vdW-DF2": 1.81, "optB88-vdW": 2.26, "HSE06-D3(BJ)": 1.99, "ωB97M-V": 2.22, "spread": "0.45 eV (22%)"}, "vibrations": "calculated", "log10_rate_per_molecule_per_second": {"r²SCAN+rVV10": [-4.2, 0.2, 2.9], "rev-vdW-DF2": [-1.4, 1.8, 3.6], "optB88-vdW": [-6.6, -1.7, 1.6], "HSE06-D3(BJ)": [-3.4, 0.5, 2.6], "ωB97M-V": [-6.1, -1.3, 1.9], "spread": [3.5, 2.0]}}, "loss_by_H₂O": {"equation": "C₁₁H₁₉O₂* + H₂O → Hthd + OH*", "doubts": ["Some of these results are doubtful; see the notes after them."], "reaction_energy_with_the_by_product_in_the_gas_eV": {"r²SCAN+rVV10": 1.14, "rev-vdW-DF2": 0.99, "optB88-vdW": 1.38, "HSE06-D3(BJ)": 1.14, "ωB97M-V": 1.37, "spread": "0.39 eV (34%)"}, "vibrations": "calculated", "log10_rate_per_molecule_per_second": {"rev-vdW-DF2": [-9.2, -6.9, -5.5], "optB88-vdW": [-9.5, -6.3, -5.0], "HSE06-D3(BJ)": [-10.2, -7.7, -6.2], "ωB97M-V": [-9.7, -6.0, -4.6]}, "notes_on_the_results": {"doubts": ["On its path the molecule comes near its periodic image, so the values include that contact."]}}}}, "precursor_on_a_full_layer": {"Ru(0001)": {"cell": "1.57 nm², with 196 atoms in the slab and its layer, 2×2 k-points and a cutoff of 540 eV", "whole_molecule": {"held_by": "no bond or hydrogen bond, going by distances", "shortest_distances_Å": {"its H to an inhibitor's H": 2.25}, "height_of_its_Hf_above_the_undisturbed_layer's_highest_heavy_atom_Å": 3.6, "bader_charge_of_the_bound_molecule_e": 0.0, "binding_energy_eV": {"r²SCAN+rVV10": -0.7, "rev-vdW-DF2": -0.6, "optB88-vdW": -0.88, "spread": "0.28 eV (40%)"}, "vibrations": "estimated", "desorption": {"log10_rate_constant_per_second": {"r²SCAN+rVV10": [12.1, "at once", "at once"], "rev-vdW-DF2": ["at once", "at once", "at once"], "optB88-vdW": [10.0, 11.7, 12.9]}}}, "fastest_reaction_by_r²SCAN+rVV10_at_250_C": {"equation": "HfCp(NMe₂)₃ → C₁₁H₂₂HfN₃* + H*, by C–H scission", "doubts": ["Some of these results are doubtful; see the notes after them."], "sort": "scission of one of its C–H bonds", "lengths_at_its_top_Å": {"C–H, parting": 1.77}, "reaction_energy_eV": {"r²SCAN+rVV10": 0.79, "rev-vdW-DF2": 1.03, "optB88-vdW": 0.75, "spread": "0.28 eV (35%)"}, "vibrations": "estimated", "log10_prefactor_per_second_at_250_C": 10.7, "notes_on_the_results": {"doubts": ["By r²SCAN+rVV10 at 250 °C its H could return within a second, so its rate holds only if that H is carried off.", "Its product has a HfC₁₁H₂₂N₃ with no bond to the face or the layer. Whether that would stay wasn't calculated."]}}}, "HfO₂": {"note": "These take the layer as given, though r²SCAN+rVV10 doesn't show it to stay at 250 or 350 °C.", "cell": "1.19 nm², with 165 atoms in the slab and its layer, 1×1 k-points and a cutoff of 540 eV", "not_searched": ["The clean face's reaction O–H* + HfCp(NMe₂)₃ → O–Hf(NMe₂)₃* + CpH wasn't searched here.", "The clean face's reaction HfCp(NMe₂)₃ → Hf(C₅H₅)(NMe₂)₂* + NMe₂* wasn't searched here."], "whole_molecule": {"held_by": "no bond or hydrogen bond, going by distances", "shortest_distances_Å": {"its H to an inhibitor's H": 2.19}, "height_of_its_Hf_above_the_undisturbed_layer's_highest_heavy_atom_Å": 1.6, "bader_charge_of_the_bound_molecule_e": 0.01, "binding_energy_eV": {"r²SCAN+rVV10": -0.77, "rev-vdW-DF2": -0.67, "optB88-vdW": -1.01, "HSE06-D3(BJ)": -0.78, "ωB97M-V": -0.89, "spread": "0.34 eV (44%)"}, "vibrations": "estimated", "desorption": {"log10_prefactor_per_second_at_250_C": 19.1, "log10_rate_constant_per_second": {"r²SCAN+rVV10": [11.2, 12.7, "at once"], "rev-vdW-DF2": [12.4, "at once", "at once"], "optB88-vdW": [8.4, 10.4, 11.8], "HSE06-D3(BJ)": [11.1, 12.6, "at once"], "ωB97M-V": [9.9, 11.6, 12.8], "spread": [4.0, null, null]}}}}}, "precursor_on_a_layer_with_one_molecule_missing": {"Ru(0001)": {"cell": "1.57 nm², with 164 atoms in the slab and its layer, 2×2 k-points and a cutoff of 540 eV", "doubts": ["Some of these results are doubtful; see the notes after them."], "not_searched": ["No further reaction was searched, since in the learned potential the precursor reacts freely with the face itself."], "whole_molecule": {"held_by": "bonding of its C to the face's Ru", "shortest_distances_Å": {"its C to the face's Ru": 2.15}, "height_of_its_Hf_above_the_undisturbed_layer's_highest_heavy_atom_Å": -0.5, "bader_charge_of_the_bound_molecule_e": -0.33, "binding_energy_eV": {"r²SCAN+rVV10": -2.23, "rev-vdW-DF2": -1.92, "optB88-vdW": -2.06, "spread": "0.31 eV (14%)"}, "vibrations": "estimated", "desorption": {"log10_prefactor_per_second_at_250_C": 21.1, "log10_rate_constant_per_second": {"r²SCAN+rVV10": [-6.0, -0.8, 2.7], "rev-vdW-DF2": [-2.2, 2.3, 5.3], "optB88-vdW": [-3.9, 0.9, 4.1], "spread": [3.8, 3.1, 2.6]}}}, "fastest_reaction_by_r²SCAN+rVV10_at_250_C": {"equation": "HfCp(NMe₂)₃ → C₁₁H₂₂HfN₃* + H*, by C–H scission", "doubts": ["Some of these results are doubtful; see the notes after them."], "sort": "scission of one of its C–H bonds", "lengths_at_its_top_Å": {"C–H, parting": 1.5}, "reaction_energy_eV": {"r²SCAN+rVV10": -2.49, "rev-vdW-DF2": -2.08, "optB88-vdW": -2.28, "spread": "0.41 eV (16%)"}, "vibrations": "estimated", "log10_prefactor_per_second_at_250_C": 14.5, "notes_on_the_results": {"doubts": ["Its saddle wasn't followed down to the reactants and the products.", "The search took the layer to a lower form. Relaxed alone in r²SCAN+rVV10, it lies 0.16 eV lower for the reaction's top and 0.16 eV lower for the products on the surface, and those energies count from it. No barrier to the layer's change was calculated."]}}, "notes_on_the_results": {"doubts": ["The search took the layer to a lower form. Relaxed alone in r²SCAN+rVV10, it lies 0.27 eV lower for the bound precursor, and that energy counts from it. No barrier to the layer's change was calculated."]}}, "HfO₂": {"note": "These take the layer as given, though r²SCAN+rVV10 doesn't show it to stay at 250 or 350 °C.", "cell": "1.19 nm², with 135 atoms in the slab and its layer, 1×1 k-points and a cutoff of 540 eV", "not_searched": ["The clean face's reaction O–H* + HfCp(NMe₂)₃ → O–Hf(NMe₂)₃* + CpH wasn't searched here.", "The clean face's reaction HfCp(NMe₂)₃ → Hf(C₅H₅)(NMe₂)₂* + NMe₂* wasn't searched here."], "whole_molecule": {"held_by": "no bond or hydrogen bond, going by distances", "shortest_distances_Å": {"its H to the face's Hf": 2.93}, "height_of_its_Hf_above_the_undisturbed_layer's_highest_heavy_atom_Å": -1.5, "bader_charge_of_the_bound_molecule_e": 0.02, "binding_energy_eV": {"r²SCAN+rVV10": -1.14, "rev-vdW-DF2": -0.91, "optB88-vdW": -1.44, "HSE06-D3(BJ)": -1.34, "ωB97M-V": -1.32, "spread": "0.53 eV (46%)"}, "vibrations": "estimated", "desorption": {"log10_prefactor_per_second_at_250_C": 19.1, "log10_rate_constant_per_second": {"r²SCAN+rVV10": [6.9, 9.2, 10.8], "rev-vdW-DF2": [9.6, 11.4, 12.6], "optB88-vdW": [6.3, 8.3], "HSE06-D3(BJ)": [4.4, 7.3, 9.2], "ωB97M-V": [4.7, 7.5, 9.3]}}}, "fastest_reaction_by_r²SCAN+rVV10_at_250_C": {"equation": "O–H* + HfCp(NMe₂)₃ → O–Hf(C₅H₅)(NMe₂)₂* + HNMe₂", "doubts": ["Some of these results are doubtful; see the notes after them."], "sort": "exchange of its NMe₂ with the face's O–H", "lengths_at_its_top_Å": {"O–H, parting": 0.98, "H–N, forming": 1.92, "Hf–O, forming": 2.37}, "reaction_energy_with_the_by_product_in_the_gas_eV": {"r²SCAN+rVV10": -1.41, "rev-vdW-DF2": -1.16, "optB88-vdW": -1.61, "HSE06-D3(BJ)": -1.69, "ωB97M-V": -1.57, "spread": "0.53 eV (38%)"}, "desorption_barrier_of_the_by_product_eV": {"r²SCAN+rVV10": 0.25, "rev-vdW-DF2": 0.15, "optB88-vdW": 0.3, "HSE06-D3(BJ)": 0.16, "ωB97M-V": 0.33, "spread": "0.18 eV (72%)"}, "vibrations": "calculated and estimated", "log10_prefactor_per_second_at_250_C": 11.0, "notes_on_the_results": {"doubts": ["Other bonds changed too, or an inhibitor was pushed up, and the energies include that."]}}}}, "comparison": {"about": "These are calculated steps on ideal slabs, and no forecast of whether or where a film grows, even where the methods agree. A rule that we built on such steps called 22 of 50 published cases of selective deposition rightly (44%), where always saying “no selectivity” gets 25. What follows comes from the same states as the rates above. The precursor's uptake is how often an empty site gains it for at least a second. Where the bound molecule stays that long, every collision is assumed to count, less any that a calculated saddle before that state turns back. Otherwise it's the collisions times the chance of its likeliest reaction that leaves its central atom there. It has a range where a product can fall back or carry that atom off, or where the whole molecule, if it ignored its neighbours, would fill most sites but leaves within a second, as the further step that uses that state up takes a second or no time. Where r²SCAN+rVV10 has a by-product leave within that second, its calculated exit is the further step, and gives no range. By our own criterion the inhibitor stays where a lone molecule takes the layer's form within 100 s at 100 Pa, and then can't return to the gas within a second. A form that loses an H to a metal, or an acidic one to a bare metallic nitride's N or a metal's adsorbed O (whose hop to the metal is assumed), stays instead unless it's over 0.2 eV uphill in free energy, with that H adsorbed or gone as H₂ at 0.1 Pa, and always where we lack the H's energy. The layer is then taken to be complete, unless heat removes one of its molecules, or takes one over the top of a scission on a metal (other than a β hydrogen's), within a second, which may only thin it, and the precursor then has no rate. Nor has it where a form that wouldn't last crosses such a top, or loses one of two fragments other than H, sooner than it returns to the gas. Otherwise, where no form stays the surface is taken to be clean, though a few molecules may still break there, and where only another form does, whose layer wasn't calculated, the precursor has no rate. A layer is full by our own cut-off on what a further molecule gains, and a missing molecule's site is as it was before the inhibitor came. Further bonds, cross-links and reactions of a molecule's leftover ligands are left out, and only a few sorts of loss were searched. A form that has given off a by-product is assumed not to return, though on a hydroxylated oxide it might, by taking a neighbouring OH's proton.", "the_inhibitor's_fate": {"Ru(0001)": {"note": "These leave out its decomposition, which has no calculated rate.", "r²SCAN+rVV10": ["stays unless it decomposes", "stays but may not fill its layer", "stays but may not fill its layer"], "rev-vdW-DF2": ["stays but may not fill its layer", "stays but may not fill its layer", "stays but may not fill its layer"], "optB88-vdW": ["stays unless it decomposes", "stays but may not fill its layer", "stays but may not fill its layer"]}, "HfO₂": {"r²SCAN+rVV10": ["stays", "thins or decomposes", "thins or decomposes"], "rev-vdW-DF2": ["stays", "thins or decomposes", "thins or decomposes"], "optB88-vdW": ["stays", "stays", "thins or decomposes"], "HSE06-D3(BJ)": ["stays", "thins or decomposes", "thins or decomposes"], "ωB97M-V": ["stays", "stays", "thins or decomposes"]}}, "log10_of_the_precursor's_uptake_on_Ru(0001)_over_that_on_HfO₂": {"without the inhibitor": {"r²SCAN+rVV10": [0.0, 0.0, 0.0], "rev-vdW-DF2": [0.0, 0.0, 0.3], "optB88-vdW": [0.0, 0.0, 0.0], "spread": [0.0, 0.0, 0.3]}}, "at_250_C": {"the inhibitor": "By r²SCAN+rVV10, on Ru(0001) the inhibitor stays but may not fill its layer, and on HfO₂ it thins or decomposes. On Ru(0001) H₂O removes a better-held molecule of the layer in about 10^-1 s (C₁₁H₁₉O₂* + H₂O → Hthd + OH*, +0.7 eV), which may only thin it, as it's crowded. What that leaves can differ from the calculated gap. On Ru(0001) the full layer's free energy is up to 0.3 eV a cell above that of 2 of its 3 molecules, with its by-product at 0.1 Pa, so it may not fill. On Ru(0001) no rate is given for the layer's loss by heat. On HfO₂ heat removes a better-held molecule of the layer in about 10^0 s (C₁₁H₁₉O₂* + H* → Hthd, +2.1 eV). What that leaves can differ from the calculated gap. By optB88-vdW and ωB97M-V, on HfO₂ it stays.", "without the inhibitor": "By r²SCAN+rVV10, on Ru(0001) the precursor binds by 3.5 eV and stays, and is assumed to be taken up at every collision, which is an upper limit, as any barrier on its way in is left out. On HfO₂ the precursor is taken up by reacting (O–H* + HfCp(NMe₂)₃ → O–Hf(C₅H₅)(NMe₂)₂* + HNMe₂), at about 10^4 s⁻¹. Its calculated uptake is within tenfold on the two by all 3 methods. It's over 1 s⁻¹ on both by all 3 methods."}}, "run_times": {"about": "Measured hours of all the calculations that this pair draws on, most of which other records share. A card is a GPU.", "programs": ["dft", "dft", "PET-MAD-S 1.6.0", "dft-python", "simple-dftd3 1.7"], "r²SCAN+rVV10": {"core_hours": 3407.25, "card_hours": 0.13}, "rev-vdW-DF2": {"core_hours": 315.89}, "optB88-vdW": {"core_hours": 304.84}, "HSE06-D3(BJ)": {"core_hours": 106.27, "card_hours": 0.2}, "ωB97M-V": {"core_hours": 319.59, "card_hours": 0.55}, "searches, and other runs": {"core_hours": 980.12, "card_hours": 0.36}}}